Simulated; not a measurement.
{"formula": "ZnAlON", "space_group": "Pca2_1", "property": "surface energy and band edges", "of": {"face": "(1 2 0)", "termination": "Zn0.5O0.5 (out of ZnAlON), with Zn0.5AlO0.5N (out of ZnAlON) at 1.74 Å and ZnAlON at 2.63 Å beneath it as cut"}, "method": {"name": "r²SCAN on a slab, with HSE06 for the band edges that are marked so", "program": "dft", "known_error": "In our tests on ten faces, ionisation energies were on average 0.4 eV off in HSE06 and 0.8 in r²SCAN, and up to 1.1 and 1.7 too low (MgO), and seven faces' affinities 0.3 and 0.4 eV off on average, and up to 0.9 and 1.2; the surface energy is untested."}, "notes": ["The band edges are the crystal's own, and leave out the face's states in the gap.", "The cut isn't flat, but goes round some atoms.", "The cut breaks 15.5 Zn–O (1.99 to 2.02 Å) and 3.1 Al–N (1.88 Å) bonds per nm², for the two new faces together.", "The slab is bare and stoichiometric. A learned potential (PET-OMat) chose its cut and starting positions, from which r²SCAN relaxed it, with its middle held. A reconstruction may have been missed.", "The remaining notes are on the crystal's structure and ground state.", "The gap in r²SCAN is typically 20 to 30% too narrow, by our tests."], "values": {"surface_energy_J_per_m2": 1.85, "ionisation_energy_eV": 6.27, "electron_affinity_eV": 3.53, "ionisation_energy_hse06_eV": 6.78, "electron_affinity_hse06_eV": 3.11, "gap_at_face_eV": 2.41, "filled_surface_states_above_valence_top_eV": 0.34, "tensile_surface_stress_averaged_over_directions_N_per_m": -0.8, "outer_atoms_move_out_from_slab_middle_A": {"O": 0.07, "Zn": -0.2}}, "structure": {"cell": {"a": 5.477, "b": 6.311, "c": 5.097}, "sites": [["Zn", "4a", 0.0759, 0.1397, 0], ["Al", "4a", 0.0864, 0.6173, 0.0008], ["O", "4a", 0.0664, 0.1388, 0.4019], ["N", "4a", 0.0964, 0.6099, 0.3679]], "relaxed_in": "r²SCAN", "starting_structure": "a calculated one from the Open Quantum Materials Database", "slab": {"atoms": 96, "thickness_A": 16.4, "surface_cell": {"a": 5.1, "b": 12.64, "gamma": 90.0}}}, "ground_state": {"method": "r²SCAN", "program": "dft", "energy_above_hull_meV_per_atom": 9, "magnetic_order": "none"}, "notes_on_the_results": {"notes": ["Another cut of this face gives 1.8 J/m².", "The remaining notes are on the crystal's structure and ground state.", "The crystal lies 9 meV per atom above another structure of this formula, one from OQMD in space group Pmc2_1."]}, "run_times": {"this_property": ["The learned potential PET-OMat, first guess at the structure, which DFT may not use (16 atoms): 11 s on 4 vCPUs (AMD EPYC).", "The learned potential PET-OMat, screening and relaxations of candidate slabs, 3 runs (at most 128 atoms): from 42 s (1 face) to 4.8 min (13 faces) on 16 vCPUs (Intel Xeon), summing to 6.9 min.", "r²SCAN relaxation in a fixed cell, 8 runs (cell with vacuum): from 9 s (32 atoms, 12 k-points, 3 steps) to 46 s (96 atoms, 8 k-points, 5 steps) on 16 vCPUs (AMD EPYC), summing to 3.4 min.", "r²SCAN single point, 10 runs: from 14 s (16 atoms, 4×4×4 k-mesh) to 43 s (48 atoms, 16 k-points, cell with vacuum) on 4 vCPUs (AMD EPYC), summing to 4.3 min.", "r²SCAN single point, 5 runs (cell with vacuum): from 15 s (48 atoms, 16 k-points) to 32 s (96 atoms, 8 k-points) on 16 vCPUs (AMD EPYC), summing to 1.9 min.", "r²SCAN single point with band energies, 4 runs (cell with vacuum): from 25 s (48 atoms, 16 k-points, bands at 28 k-points) to 77 s (96 atoms, 8 k-points, bands at 18 k-points) on 16 vCPUs (AMD EPYC), summing to 3.4 min.", "r²SCAN single point with band energies (16 atoms, 54 k-points, bands at 1 k-point): 8 s on 4 vCPUs (AMD EPYC).", "HSE06 single point, 5 runs: from 16 s (16 atoms, 54 k-points) to 60 s (64 atoms, 3 k-points, cell with vacuum) on 16 vCPUs (AMD EPYC), summing to 2.9 min.", "Together these used 5.2 vCPU-hours.", "These runs were for 4 cuts of its faces together."]}}